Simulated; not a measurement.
{"formula": "C11H18BNO5", "space_group": "P2_1", "property": "effective masses", "method": {"name": "r²SCAN+rVV10 without spin–orbit coupling or phonons, as the bare bands' conductivity masses, averaged over each edge's carriers at 300 K", "program": "The DFT code and BoltzTraP2 26.3.1"}, "notes": ["A carrier's mass is the harmonic mean over directions.", "The distance to the next band is the least at one k-point, among the states within 0.1 eV of the edge.", "Values are capped at 50 mₑ. A heavier mass is only rough, and the interpolation's noise can make it far too light.", "Coordinates of k are in the reciprocal axes of the conventional cell.", "The remaining notes are on the crystal's structure and ground state.", "In a crystal of molecules, the gap in r²SCAN+rVV10 was typically 35 to 45% narrower than by G₀W₀ in our tests."], "caution": "Some of these results are doubtful; see the notes after them.", "structure": {"cell": {"a": 7.394, "b": 5.794, "c": 14.564, "beta": 103.79}, "sites": [["C", "2a", 0.0076, 0, 0.3676], ["C", "2a", -0.0073, 0.4495, 0.7366], ["C", "2a", 0.0719, 0.1755, 0.2273], ["C", "2a", 0.0864, 0.7976, 0.4308], ["C", "2a", 0.1802, 0.4385, 0.0091], ["C", "2a", 0.215, 0.2636, 0.3127], ["C", "2a", 0.2376, 0.2226, 0.985], ["C", "2a", 0.2763, 0.5465, 0.0916], ["C", "2a", 0.3908, 0.1153, 0.0435], ["C", "2a", 0.4331, 0.4437, 0.1507], ["C", "2a", 0.4875, 0.2262, 0.1251], ["H", "2a", 0.0441, 0.797, 0.7925], ["H", "2a", 0.0527, 0.3516, 0.4065], ["H", "2a", 0.1077, 0.8131, 0.2597], ["H", "2a", 0.0602, 0.5223, 0.9642], ["H", "2a", 0.1341, 0.1505, 0.1674], ["H", "2a", 0.1313, 0.5423, 0.6242], ["H", "2a", 0.13, 0.3938, 0.7761], ["H", "2a", 0.1626, 0.1367, 0.9209], ["H", "2a", 0.2277, 0.1853, 0.4555], ["H", "2a", 0.2441, 0.4479, 0.3129], ["H", "2a", 0.2221, 0.0456, 0.6542], ["H", "2a", 0.2311, 0.7148, 0.1103], ["H", "2a", 0.3453, 0.1675, 0.3232], ["H", "2a", 0.3487, 0.5481, 0.5247], ["H", "2a", 0.4353, -0.0528, 0.0251], ["H", "2a", 0.3929, 0.6422, 0.8295], ["H", "2a", 0.4616, 0.3169, 0.6648], ["H", "2a", 0.4732, 0.8911, 0.4657], ["B", "2a", 0.4559, 0.0635, 0.7567], ["O", "2a", 0.0211, 0.1281, 0.5713], ["O", "2a", 0.2524, 0.8064, 0.4778], ["O", "2a", 0.2952, 0.96, 0.7085], ["O", "2a", 0.4019, 0.3954, 0.5459], ["O", "2a", 0.4738, 0.7617, 0.2721], ["N", "2a", 0.1283, 0.2092, 0.3934]], "relaxed_in": "r²SCAN+rVV10", "starting_structure": "a measured one from the Crystallography Open Database"}, "values": {"electron_mass_mₑ": 2.8, "electron_masses_by_direction_mₑ": {"along a": 1.6, "along b": 2.3, "normal to the ab plane": "over 50"}, "electron_density_of_states_mass_mₑ": 3.0, "effective_density_of_conduction_states_at_300_K_per_cm3": 1.3e+20, "conduction_bottom_at": "zone-boundary point k = (0.5, 0, 0)", "distance_to_the_next_conduction_band_eV": 0.57, "hole_mass_mₑ": 7.1, "hole_masses_by_direction_mₑ": {"along b": 2.5, "along a": 36, "normal to the ab plane": "over 50"}, "hole_density_of_states_mass_mₑ": 12, "effective_density_of_valence_states_at_300_K_per_cm3": 1.1e+21, "valence_top_at": "near k = (0, 0.34, 0.49)", "distance_to_the_next_valence_band_eV": 0.0}, "ground_state": {"method": "r²SCAN+rVV10", "program": "dft", "energy_above_hull_meV_per_atom": 129, "magnetic_order": "none"}, "notes_on_the_results": {"notes": ["Electrons, whose edge lies at the zone-boundary point k = (0.5, 0, 0): 1.59 mₑ along a, 2.28 along b and 460 normal to the ab plane, with a harmonic mean of 2.80. Their density-of-states mass, with all bands and valleys, is 3.01 mₑ. At the edge's own wavevector, the next band lies 0.79 eV higher. Among the states within 0.1 eV of the edge, that vertical distance falls to about 0.57 eV.", "The valence band comes within 0.02 eV of its top at a point near k = (0, 0.34, 0.13) too.", "Holes, whose edge lies at a point near k = (0, 0.34, 0.49): 2.53 mₑ along b, 36.2 along a and over 1700 normal to the ab plane, with a harmonic mean of 7.09. Their band comes within 0.02 eV of that edge at a point near k = (0, 0.34, 0.13). Their density-of-states mass, with all bands and valleys, is 12.2 mₑ. At the edge's own wavevector, the next band lies 0.23 eV lower. Among the states within 0.1 eV of the edge, that vertical distance falls to zero.", "The remaining notes are on the crystal's structure and ground state.", "Its volume ends 7% smaller than in the measured structure from which it began. The calculation leaves out thermal and zero-point expansion."], "on_the_method": {"known_error": "We have no test on crystals of molecules or on bands as narrow as its holes', whose masses depend strongly on the functional, and whose real carriers often hop as small polarons."}}, "run_times": {"this_property": ["r²SCAN+rVV10 single point with band energies, 7 runs (72 atoms, 18 k-points): from 9 s (bands at 1 k-point) to 3.8 min (bands at 320 k-points) on 16 vCPUs, summing to 13 min.", "BoltzTraP2, band interpolation and Boltzmann transport (72 atoms, 6 bands, 757 irreducible k-points): 19 s on 4 vCPUs (AMD EPYC).", "Together these used 3.4 vCPU-hours."]}}